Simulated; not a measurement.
{"formula": "Nd2GdAuO6", "space_group": "P-1", "property": "effective masses", "method": {"name": "r²SCAN without spin–orbit coupling or phonons, as the bare bands' conductivity masses, averaged over each edge's carriers at 300 K", "program": "Our DFT code and BoltzTraP2 26.3.1", "known_error": "We have no test on magnets, whose masses depend strongly on the functional."}, "notes": ["A carrier's mass is the harmonic mean over directions.", "The distance to the next band is the least at one k-point, among the states within 0.1 eV of the edge.", "Spin–orbit coupling on its heavy atoms can change the masses markedly.", "Real 4f levels, which are left out, can lie within the gap, and then take the place of a band edge.", "The moments are held in their order, which a real crystal may have lost at 300 K. Another order, even of nearly the same energy, can halve or double a heavy mass.", "The remaining notes are on the crystal's structure and ground state.", "Nd is calculated as trivalent, with its 4f electrons held in the core, so their moment and levels are left out. Its PAW file is pslibrary's, regenerated with an added f projector that was set by agreement with VASP.", "The gap in r²SCAN is usually too narrow, but the 4f levels that are left out, above all Pr's and Tb's, can really lie inside a wide gap, and make the real one narrower still.", "The ground state leaves out spin–orbit coupling, which may narrow its gap.", "r²SCAN can choose the wrong magnetic order, or give one to a crystal that really has none."], "structure": {"cell": {"a": 3.722, "b": 5.65, "c": 7.221, "alpha": 89.89, "beta": 77.57, "gamma": 89.02}, "sites": [["Nd", "2i", 0.3932, 0.5303, 0.2659], ["Gd", "1a", 0, 0, 0], ["Au", "1b", 0, 0, 0.5], ["O", "2i", 0.1224, 0.1942, 0.7089], ["O", "2i", 0.1579, 0.696, 0.6086], ["O", "2i", 0.4812, 0.2511, 0.024]], "relaxed_in": "r²SCAN", "starting_structure": "a calculated one from the Open Quantum Materials Database"}, "values": {"electron_mass_mₑ": 1.9, "electron_masses_by_direction_mₑ": {"at 4° from b": 1.0, "at 5° from a": 2.2, "at 6° from the normal to the ab plane": 9.7}, "electron_density_of_states_mass_mₑ": 2.4, "effective_density_of_conduction_states_at_300_K_per_cm3": 9.4e+19, "distance_to_the_next_conduction_band_of_its_spin_eV": 0.3, "hole_mass_mₑ": 2.1, "hole_masses_by_direction_mₑ": {"at 21° from the normal to the ac plane": 1.6, "at 14° from the normal to the ab plane": 1.8, "at 15° from a": 3.7}, "hole_density_of_states_mass_mₑ": 2.5, "effective_density_of_valence_states_at_300_K_per_cm3": 9.8e+19, "distance_to_the_next_valence_band_of_its_spin_eV": 0.11}, "ground_state": {"method": "r²SCAN", "program": "our DFT code", "energy_above_hull_meV_per_atom": 1, "magnetic_order_without_the_4f_moments_of_Nd": "antiferromagnetic"}, "notes_on_the_results": {"notes": ["The magnetic cell is twice as large as the crystal's primitive cell. That folds the bands, so the next band can be the same one, brought from another wavevector."]}, "run_times": {"this_property": ["Our DFT code, r²SCAN single point with band energies, 5 runs (20 atoms, 128 k-points, spin-polarised): from 50 s (bands at 106 k-points) to 90 s (bands at 320 k-points) on 16 vCPUs (Intel Xeon), summing to 6.2 min.", "BoltzTraP2, band interpolation and Boltzmann transport (20 atoms, 14 bands, 629 irreducible k-points): 13 s on 4 vCPUs (AMD EPYC).", "Together these used 1.7 vCPU-hours."]}}